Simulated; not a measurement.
{"formula": "Ca4GeN4", "space_group": "P2_1/c", "property": "Raman spectrum", "method": {"name": "harmonic modes at Γ, from force constants, Born charges and Raman tensors by perturbation theory in r²SCAN, with Placzek's formula for a powder's areas at 532 nm and 300 K, off resonance", "program": "The DFT code, with our own scripts for the modes, their symmetries and their areas", "known_error": "In our tests on 40 insulators, half of 110 measured Raman lines were met within 1.4%, and nine in ten within 7%; the line of largest area was the one that is measured strongest in 8 of 10 crystals (whose spectra we took from memory), and no efficiency was set against a measured one."}, "notes": ["Strongest means of largest area. Widths aren't calculated, and a narrow line may stand taller.", "Only a few kinds of bond are examined in naming a mode's motion, so it may also stretch others.", "The remaining notes are on the crystal's structure and ground state.", "The gap in r²SCAN is typically 20 to 30% too narrow, by our tests."], "caution": "Some of these results are doubtful; see the notes after them.", "values": {"lines_allowed_by_symmetry": 54, "strongest_line_cm-1": 110, "strongest_line_percent_of_area": 9, "strongest_line_efficiency_1e-9_per_cm_per_sr": 130, "total_efficiency_1e-9_per_cm_per_sr": 1400, "lines": [{"frequency_cm-1": 110, "symmetry": "Ag", "area_percent_of_strongest": 100, "kinetic_energy_and_motion": "Ca 71%, Ge 15%"}, {"frequency_cm-1": 112, "symmetry": "Bg", "area_percent_of_strongest": 40, "kinetic_energy_and_motion": "Ca 69%, Ge 18%"}, {"frequency_cm-1": 124, "symmetry": "Ag", "area_percent_of_strongest": 21, "kinetic_energy_and_motion": "Ca 72%, N 19%"}, {"frequency_cm-1": 137, "symmetry": "Bg", "area_percent_of_strongest": "<1", "kinetic_energy_and_motion": "Ca 87%"}, {"frequency_cm-1": 140, "symmetry": "Ag", "area_percent_of_strongest": 27, "kinetic_energy_and_motion": "Ca 67%, Ge 24%"}, {"frequency_cm-1": 145, "symmetry": "Bg", "area_percent_of_strongest": 14, "kinetic_energy_and_motion": "Ca 82%"}, {"frequency_cm-1": 149, "symmetry": "Ag", "area_percent_of_strongest": 60, "kinetic_energy_and_motion": "Ca 50%, Ge 38%"}, {"frequency_cm-1": 162, "symmetry": "Bg", "area_percent_of_strongest": 2, "kinetic_energy_and_motion": "Ca 49%, Ge 41%"}, {"frequency_cm-1": 167, "symmetry": "Ag", "area_percent_of_strongest": 9, "kinetic_energy_and_motion": "Ca 64%, Ge 21%"}, {"frequency_cm-1": 171, "symmetry": "Bg", "area_percent_of_strongest": 50, "kinetic_energy_and_motion": "Ca 86%"}, {"frequency_cm-1": 177, "symmetry": "Bg", "area_percent_of_strongest": "<1", "kinetic_energy_and_motion": "Ca 49%, Ge 37%"}, {"frequency_cm-1": 179, "symmetry": "Ag", "area_percent_of_strongest": 39, "kinetic_energy_and_motion": "Ca 94%"}, {"frequency_cm-1": 195, "symmetry": "Ag", "area_percent_of_strongest": 8, "kinetic_energy_and_motion": "Ca 69%, Ge 22%"}, {"frequency_cm-1": 202, "symmetry": "Bg", "area_percent_of_strongest": 2, "kinetic_energy_and_motion": "Ca 64%, N 23%"}, {"frequency_cm-1": 207, "symmetry": "Bg", "area_percent_of_strongest": 12, "kinetic_energy_and_motion": "Ge 48%, Ca 34%, N 18%; shifts GeN₄ groups"}, {"frequency_cm-1": 208, "symmetry": "Ag", "area_percent_of_strongest": 3, "kinetic_energy_and_motion": "Ca 50%, Ge 35%, N 15%"}, {"frequency_cm-1": 223, "symmetry": "Ag", "area_percent_of_strongest": 14, "kinetic_energy_and_motion": "Ca 78%"}, {"frequency_cm-1": 226, "symmetry": "Bg", "area_percent_of_strongest": 7, "kinetic_energy_and_motion": "Ca 82%"}, {"frequency_cm-1": 235, "symmetry": "Bg", "area_percent_of_strongest": 9, "kinetic_energy_and_motion": "Ca 88%"}, {"frequency_cm-1": 237, "symmetry": "Bg", "area_percent_of_strongest": 21, "kinetic_energy_and_motion": "Ca 72%, N 23%"}, {"frequency_cm-1": 239, "symmetry": "Ag", "area_percent_of_strongest": 16, "kinetic_energy_and_motion": "Ca 59%, Ge 21%, N 19%"}, {"frequency_cm-1": 244, "symmetry": "Ag", "area_percent_of_strongest": 37, "kinetic_energy_and_motion": "Ca 78%, N 16%"}, {"frequency_cm-1": 257, "symmetry": "Ag", "area_percent_of_strongest": 48, "kinetic_energy_and_motion": "Ca 88%"}, {"frequency_cm-1": 259, "symmetry": "Bg", "area_percent_of_strongest": "<1", "kinetic_energy_and_motion": "Ca 71%, N 24%"}, {"frequency_cm-1": 263, "symmetry": "Ag", "area_percent_of_strongest": 48, "kinetic_energy_and_motion": "Ca 84%"}, {"frequency_cm-1": 268, "symmetry": "Ag", "area_percent_of_strongest": 65, "kinetic_energy_and_motion": "Ca 51%, N 48%"}, {"frequency_cm-1": 271, "symmetry": "Bg", "area_percent_of_strongest": 7, "kinetic_energy_and_motion": "Ca 70%, Ge 15%"}, {"frequency_cm-1": 290, "symmetry": "Bg", "area_percent_of_strongest": 15, "kinetic_energy_and_motion": "Ca 66%, N 33%"}, {"frequency_cm-1": 301, "symmetry": "Bg", "area_percent_of_strongest": 5, "kinetic_energy_and_motion": "Ca 87%"}, {"frequency_cm-1": 306, "symmetry": "Ag", "area_percent_of_strongest": 22, "kinetic_energy_and_motion": "Ca 67%, N 31%"}, {"frequency_cm-1": 321, "symmetry": "Ag", "area_percent_of_strongest": 90, "kinetic_energy_and_motion": "Ca 60%, N 36%"}, {"frequency_cm-1": 321, "symmetry": "Bg", "area_percent_of_strongest": 12, "kinetic_energy_and_motion": "N 55%, Ca 44%"}, {"frequency_cm-1": 331, "symmetry": "Ag", "area_percent_of_strongest": 1, "kinetic_energy_and_motion": "Ca 59%, N 29%"}, {"frequency_cm-1": 338, "symmetry": "Bg", "area_percent_of_strongest": 7, "kinetic_energy_and_motion": "N 62%, Ca 30%"}, {"frequency_cm-1": 346, "symmetry": "Bg", "area_percent_of_strongest": 6, "kinetic_energy_and_motion": "N 65%, Ca 32%; turns GeN₄ groups"}, {"frequency_cm-1": 351, "symmetry": "Ag", "area_percent_of_strongest": 11, "kinetic_energy_and_motion": "N 92%; turns GeN₄ groups"}, {"frequency_cm-1": 374, "symmetry": "Ag", "area_percent_of_strongest": 14, "kinetic_energy_and_motion": "N 78%; bends GeN₄ groups"}, {"frequency_cm-1": 391, "symmetry": "Bg", "area_percent_of_strongest": 2, "kinetic_energy_and_motion": "N 90%; bends GeN₄ groups"}, {"frequency_cm-1": 408, "symmetry": "Bg", "area_percent_of_strongest": "<1", "kinetic_energy_and_motion": "N 81%; bends GeN₄ groups"}, {"frequency_cm-1": 412, "symmetry": "Ag", "area_percent_of_strongest": 21, "kinetic_energy_and_motion": "N 82%; bends GeN₄ groups"}, {"frequency_cm-1": 431, "symmetry": "Ag", "area_percent_of_strongest": 9, "kinetic_energy_and_motion": "N 93%; bends GeN₄ groups"}, {"frequency_cm-1": 457, "symmetry": "Bg", "area_percent_of_strongest": 1, "kinetic_energy_and_motion": "N 81%; bends GeN₄ groups"}, {"frequency_cm-1": 462, "symmetry": "Ag", "area_percent_of_strongest": 2, "kinetic_energy_and_motion": "N 87%; bends GeN₄ groups"}, {"frequency_cm-1": 466, "symmetry": "Bg", "area_percent_of_strongest": 4, "kinetic_energy_and_motion": "N 89%; bends GeN₄ groups"}, {"frequency_cm-1": 482, "symmetry": "Ag", "area_percent_of_strongest": 1, "kinetic_energy_and_motion": "N 95%; bends GeN₄ groups"}, {"frequency_cm-1": 502, "symmetry": "Bg", "area_percent_of_strongest": 7, "kinetic_energy_and_motion": "N 93%; bends GeN₄ groups"}, {"frequency_cm-1": 546, "symmetry": "Bg", "area_percent_of_strongest": 12, "kinetic_energy_and_motion": "N 94%; stretches Ge–N antisymmetrically"}, {"frequency_cm-1": 556, "symmetry": "Ag", "area_percent_of_strongest": 39, "kinetic_energy_and_motion": "N 93%; stretches Ge–N antisymmetrically"}, {"frequency_cm-1": 575, "symmetry": "Ag", "area_percent_of_strongest": 29, "kinetic_energy_and_motion": "N 90%; stretches Ge–N antisymmetrically"}, {"frequency_cm-1": 599, "symmetry": "Bg", "area_percent_of_strongest": 12, "kinetic_energy_and_motion": "N 89%; stretches Ge–N antisymmetrically"}, {"frequency_cm-1": 630, "symmetry": "Ag", "area_percent_of_strongest": 22, "kinetic_energy_and_motion": "N 90%; stretches Ge–N antisymmetrically"}, {"frequency_cm-1": 646, "symmetry": "Bg", "area_percent_of_strongest": 22, "kinetic_energy_and_motion": "N 88%; stretches Ge–N antisymmetrically"}, {"frequency_cm-1": 670, "symmetry": "Ag", "area_percent_of_strongest": 27, "kinetic_energy_and_motion": "N 97%; stretches Ge–N"}, {"frequency_cm-1": 674, "symmetry": "Bg", "area_percent_of_strongest": 2, "kinetic_energy_and_motion": "N 98%; stretches Ge–N"}], "optical_modes_by_where_symmetry_allows_them": {"Raman": "27Ag + 27Bg", "infrared": "26Au + 25Bu"}, "mean_electronic_permittivity": 5.47}, "structure": {"cell": {"a": 9.232, "b": 6.027, "c": 11.107, "beta": 116.35}, "sites": [["Ca", "4e", 0.0476, 0.0766, 0.3793], ["Ca", "4e", 0.155, 0.0837, 0.1547], ["Ca", "4e", 0.3533, 0.656, 0.2303], ["Ca", "4e", 0.4222, 0.2443, 0.4557], ["Ge", "4e", 0.2304, 0.6405, 0.4473], ["N", "4e", 0.0884, 0.7466, 0.5144], ["N", "4e", 0.1643, 0.0846, 0.8135], ["N", "4e", 0.3024, 0.612, 0.8839], ["N", "4e", 0.4036, 0.5188, 0.6096]], "relaxed_in": "r²SCAN", "starting_structure": "a measured one from the Crystallography Open Database"}, "ground_state": {"method": "r²SCAN", "program": "dft", "energy_above_hull_meV_per_atom": 0, "magnetic_order": "none"}, "notes_on_the_results": {"notes": ["The line at 321 cm⁻¹ is 90% as strong as the strongest, so a small error could make them change places.", "A spectrum might not resolve the strongest and the line at 112.1 cm⁻¹. As one line, they would have an efficiency of 188 × 10⁻⁹ per cm and steradian, but only vibrations that symmetry makes equal count as one line here.", "In the vibration at 110 cm⁻¹, with the largest move of an atom taken as 0.1 Å, the first-order changes of length include −0.03 to +0.07 Å for Ca–N (2.33 to 2.73 Å long, and changing most at 2.63).", "For the three strongest lines, the sites with at least 15% of the kinetic energy are: Ca2 (40%), Ca3 (16%) and Ge (15%) in the Ag line at 110 cm⁻¹; Ca4 (31%) and N3 (18%) in the Ag line at 321 cm⁻¹; N2 (33%), Ca2 (19%) and Ca4 (17%) in the Ag line at 268 cm⁻¹. An element's sites are numbered in the structure's order.", "With a least direct gap of only 1.84 eV in r²SCAN, the Raman strengths are rough, and in our test a gap of 1.2 eV gave ZnO the wrong strongest line. They grow fast as a gap narrows, so any error in the gap shows in them, and a laser of 2.33 eV that is near the real gap, or above it, gives other strengths, by resonance.", "A separate calculation of its harmonic spectrum, by frozen waves, found no imaginary mode at its own wavevectors."]}, "run_times": {"this_property": ["r²SCAN DFPT Γ-point phonons, permittivity and Born charges with their ground state (36 atoms, 36 k-points, further k-points of its own for the field's response): 10 s on one H100 GPU.", "r²SCAN DFPT Raman tensors and χ⁽²⁾ with their ground state (36 atoms, 24 k-points, 72-point k-mesh for the density and further k-points of its own for the field's response): 16 min on 16 vCPUs (Intel Xeon).", "Together these used 4.2 vCPU-hours and 10 s of an H100."]}}